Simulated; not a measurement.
{"property": "adsorption energy", "adsorbate": "SiH2I2", "adsorbate_name": "diiodosilane", "adsorbate_formula": "H2I2Si", "surface": "bare hexagonal La₂O₃(0001)", "series": ["Adsorption of the disubstituted silanes, SiH2X2, on bare hexagonal La₂O₃(0001), changing the group X", "Adsorption of SiH2I2 on bare oxides, changing the oxide"], "definition": "The energy of the slab with one adsorbate, less those of the relaxed clean slab and the free adsorbate, so that a negative one means binding. It has no zero-point, thermal or spin–orbit term.", "method": "Plane-wave PAW DFT in our DFT code, with a dipole correction and Gaussian smearing of 0.01 eV, extrapolated to none. r²SCAN+rVV10 relaxed the slabs at a cutoff of 570 eV with the Γ point. rev-vdW-DF2, RPBE-D3, HSE06-D3 and ωB97M-V are self-consistent single points on those structures, at 510 eV (570 for ωB97M-V). D3 is the dftd3 library's, with zero damping for RPBE and Becke–Johnson damping for HSE06. VASP 6.6.1 repeated the main single points at 600 eV, from two starts of the spins and with a free moment. The free adsorbate is in a box, at Γ. Our DFT code's cutoffs are the middle of a smooth edge, and its single points have its search for lower electronic states. The slab's runs have no spin, and that with the adsorbate was tested for a magnetic state.", "slab": "The slab was cut from the bulk crystal, with 2 layers of five planes, of which the lowest is held. Its back is bare and relaxed. Its cell has 54 O and 36 La, and one adsorbate on one side, which is 0.83 per nm².", "search": "The learned potential PET-MAD with D3 proposed poses from 80 starts and 48 further moves, and a second search proposed other sites for a product. DFT took a few steps in 14 trials, and went on to relax 8. The search was for the whole molecule, and didn't look for its reactions, whose products may lie much lower. Starts were put in contact, so a barrier may lie between the gas and a structure here.", "known_errors": "Against 25 measured energies of small molecules on bare MgO, TiO₂ and ZnO, r²SCAN+rVV10 passed our check. It missed them by 0.12 eV on average (20% of their mean), always binding too strongly, and changes between like cases by 0.08 eV (23%). The other methods' errors in the energies were 9% in rev-vdW-DF2, 17% in RPBE-D3, 24% in HSE06-D3 and 19% in ωB97M-V. None of those adsorbates had I or Si, so this case counts as unchecked. In 76 adsorptions of molecules on silicon and, less often, its oxide and nitride, mostly weak ones, the mean differences from our values corrected to CCSD(T) were 8% (0.05 eV) for r²SCAN+rVV10, 10% for rev-vdW-DF2, 12% for ωB97M-V, 15% for RPBE-D3 and 17% for HSE06-D3. In 70 random cases, two searches that were at least as thorough as this one differed by over 0.05 eV in five (by up to 1.2 eV, or about 50%), and in a sixth only one of them found a minimum with the molecule whole. So a lower structure is missed in a few per cent or more. In 25 cases, 1.3 to 2 times the area moved the energy by 0.02 eV on average (1%), and 0.19 at most. In 27 cases on nine crystalline faces, a slab half as thick again moved it by 0.01 eV on average (1%) and 0.08 at most, but on rutile TiO₂(110) the thickness moved it by up to 0.3 eV (12%).", "adsorption_energy_eV": {"r²SCAN+rVV10": -1.44, "rev-vdW-DF2": -1.14, "RPBE-D3": -1.01, "HSE06-D3": -1.92, "ωB97M-V": -1.44, "r²SCAN+rVV10 in VASP": -1.42}, "agreement": "The 5 functionals agree on the sign. They span 0.91 eV, or 63% of r²SCAN+rVV10's value.", "lower_product_from_another_start": {"about": "So in r²SCAN+rVV10 the whole adsorbate is at best metastable. The barrier to this wasn't calculated and may be high, and other products may lie lower.", "binding": "It is split into H2ISi (bonded to the surface's La and O) and I (bonded to the surface's La). Within the adsorbate 1 I–Si bond opened. Within the slab 1 La–O bond formed.", "energy_from_the_same_zero_eV": {"r²SCAN+rVV10": -2.78, "rev-vdW-DF2": -2.39, "RPBE-D3": -2.26, "HSE06-D3": -3.27, "ωB97M-V": -2.87}}, "log10_of_the_desorption_rate_per_s": {"about": "Only an estimate, which takes the binding energy for the barrier. Its prefactor of 1e16 per second is assumed, and could be off by two or three powers of ten. Each 0.1 eV of error in the energy is about another, and r²SCAN+rVV10 mostly binds too strongly, so the true rate is probably higher, and may lie outside the range. A reaction may come first.", "150 °C": {"r²SCAN+rVV10": -1, "range_over_the_functionals": [-7, 4]}, "300 °C": {"r²SCAN+rVV10": 3, "range_over_the_functionals": [-1, 7]}}, "in_r²SCAN+rVV10": {"geometry": {"about": "A bond here is a distance within 0.4 Å of the sum of two covalent radii, or 0.3 Å with H.", "binding": "1 of its I is bonded to 1 La of the surface; its Si is bonded to 1 O of the surface; 2 of its H are each bonded to 1 La of the surface.", "bonds_to_the_surface": {"adsorbate I (which had bonds to 1 Si) to surface La (which had bonds to 6 O)": {"ang": [3.4], "bond_index_ICOBI": [null]}, "adsorbate Si (which had bonds to 2 H and 2 I) to surface O (which had bonds to 3 La)": {"ang": [1.72], "bond_index_ICOBI": [0.6]}, "adsorbate H (which had bonds to 1 Si) to surface La (which had bonds to 6 O)": {"ang": [2.54, 2.54], "bond_index_ICOBI": [0.12, 0.12]}}, "height_of_its_lowest_Si_over_the_outermost_O_ang": 1.97, "its_most_changed_bonds_free_and_adsorbed_ang": {"I–Si": [[2.435, 2.655], [2.435, 2.544]], "Si–H": [[1.475, 1.511], [1.475, 1.511]]}, "largest_move_in_the_slab_but_for_H_ang": {"O": 0.29}, "shortest_distance_to_its_periodic_images_ang": 8.53}, "parts_of_the_energy_eV": {"straining_the_slab": 0.54, "straining_the_adsorbate": 1.3, "joining_the_two_in_those_shapes": -3.28}, "rVV10's_term_within_the_whole_eV": -0.37, "bader_charges_e": {"net_on_the_adsorbate's_atoms": 0.05, "at_its_closest_bonds_before_and_after": {"adsorbate I (which had bonds to 1 Si)": [-0.59, -0.59], "adsorbate Si (which had bonds to 2 H and 2 I)": [2.51, 2.63], "surface O (which had bonds to 3 La)": [-1.38, -1.56], "adsorbate H (which had bonds to 1 Si)": [-0.67, -0.71]}}, "dipole_of_the_free_adsorbate_debye": 0.78, "shift_of_the_vacuum_level_on_adsorption_eV": 1.73, "vibrations": {"about": "Harmonic and unscaled. The slab is fixed but for atoms bonded to the adsorbate (unless 6.5 or more times as heavy as their partner), so some modes are partly the slab's. The zero-point change is with all of it fixed. The adsorbed list has only modes with over 12% of their kinetic energy on the adsorbate, so it may lack the Si–O stretching against the surface, in which mostly the slab's lighter atom moves. Modes against the surface are rough, and those under 100 cm⁻¹ aren't listed.", "free_per_cm": [2261, 2242, 929, 792, 664, 497, 395, 326], "adsorbed_per_cm": [2030, 1997, 1127, 1110, 676, 652, 511, 349, 321, 303, 244, 194, 119], "change_of_zero_point_energy_on_adsorption_eV": 0.03}, "structure": {"about": "In Å, from the slab's nearest atom, with z along the outward normal.", "cell_ang": [[11.786, 0.0, 0.0], [-5.893, 10.207, 0.0], [0.0, 0.0, 31.0]], "adsorbate": ["Si 0.00 -0.48 1.65", "H 1.36 -1.14 1.53", "H -1.35 -1.14 1.53", "I 0.00 1.91 2.52", "I 0.01 -1.57 4.08"], "nearest_atoms_of_the_slab": ["O 0.00 0.00 0.00", "La 2.04 -1.14 -0.92", "La -2.04 -1.14 -0.92", "O 1.97 -3.40 -0.38", "O -1.98 -3.40 -0.38", "O 3.95 0.03 -0.33", "O -3.95 0.03 -0.33", "La 0.00 2.35 -0.85", "O 1.99 3.45 -0.41", "O -1.99 3.45 -0.41"]}}, "orbital_levels_from_the_vacuum_eV": {"about": "A thin slab's edges differ from a thick crystal's, and may be those of either face. An empty level within 1.2 eV of the vacuum is left out.", "r²SCAN+rVV10": {"clean_slab_over_the_whole_zone": {"highest_filled": -5.74, "lowest_empty": -1.34}, "free_adsorbate": {"highest_filled": -6.93, "lowest_empty": -2.03}, "clean_slab_on_the_mesh": {"highest_filled": -5.81, "lowest_empty": -1.34}, "with_the_adsorbate_on_the_mesh": {"highest_filled": -6.25, "lowest_empty": -3.14, "shares_of_those_on_the_adsorbate": [0.98, 0.34]}}, "HSE06": {"clean_slab_over_the_whole_zone": {"highest_filled": -6.36}, "free_adsorbate": {"highest_filled": -7.38, "lowest_empty": -1.9}, "clean_slab_on_the_mesh": {"highest_filled": -6.44}, "with_the_adsorbate_on_the_mesh": {"highest_filled": -6.68, "lowest_empty": -2.84, "shares_of_those_on_the_adsorbate": [0.98, 0.52]}}}, "runs_below": "They are those on the slab with its adsorbate, and any that ran out of memory. The references' had like inputs, and are left out with their warnings. The first steps were stopped after six on purpose, which our DFT code can call a failure.", "run_times": ["search for poses with the learned potential PET-MAD-S 1.6.0 and D3 (95 atoms): 1,048 s on 16 vCPUs (AMD EPYC).", "r²SCAN+rVV10 first steps from several poses in our DFT code, 4 runs (95 atoms): 176 to 1,133 s each on 8 vCPUs (AMD EPYC, Intel Xeon).", "r²SCAN+rVV10 relaxation in our DFT code, 6 runs (95 atoms): 133 to 956 s each on 8 vCPUs (AMD EPYC, Intel Xeon).", "relaxations with a learned potential, and not DFT (95 atoms): 26 s on one shared H100.", "r²SCAN+rVV10 forces at displaced structures, for vibrations, in our DFT code (95 atoms): 1,886 s on 8 vCPUs (Intel Xeon).", "r²SCAN+rVV10 single point in our DFT code, 2 runs (95 atoms): 214 to 223 s each on 8 vCPUs (AMD EPYC, Intel Xeon).", "rev-vdW-DF2 and RPBE single points in our DFT code, 2 runs (95 atoms): 90 to 119 s each on 8 vCPUs (Intel Xeon).", "HSE06 single point in our DFT code, 2 runs (95 atoms): 512 to 517 s each on 8 vCPUs (AMD EPYC, Intel Xeon).", "run in our DFT code that needed more memory, 2 runs: 808 to 2,137 s each on 8 vCPUs (AMD EPYC, Intel Xeon).", "ωB97M-V single point in our DFT code, 2 runs (95 atoms): 867 to 2,416 s each on 16 vCPUs (AMD EPYC, Intel Xeon)."]}